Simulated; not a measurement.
{"property": "hyperfine couplings of a paramagnetic defect, as ESR and ENDOR would see them", "host": "monoclinic HfO₂", "formula": "HfO2", "defect": "a vacancy of O next to an interstitial H", "symbol": "v_O–H_i", "charge": -2, "spin_S": "1/2", "lies_on": "site 1 of O's 2 kinds (4 Hf at a mean 2.20 Å in the crystal)", "method": "Every coupling is calculated by DFT, and not measured, in the plane-wave PAW program VASP 6.6.1 (a patched build), with the tensors as in Szász, Hornos, Marsman and Gali (Phys. Rev. B 88, 075202). Each is under its method's name: the screened hybrid HSE06; DD-PBE0, an unscreened hybrid with a share of 1/ε∞ = 0.22 of exact exchange (with ε∞ from r²SCAN in our DFT code); the meta-GGA r²SCAN; or the GGA PBEsol. With less exact exchange a trapped carrier tends to spread further. The cell has 144 sites, on r²SCAN's lattice from our DFT code, with the Γ point alone, a cutoff of 400 eV and the PAW files H, Hf_sv and O. The starting structure and the spin came from an earlier search over sites, shapes and spins, in r²SCAN and HSE06 in our DFT code. HSE06 relaxed it at that spin, aiming at forces under 0.05 eV/Å. Each method was then made self-consistent at that one structure and spin, from HSE06's orbitals. The contact term includes VASP's perturbative term for the core's polarisation at O, which VASP finds with a GGA's potential in every method. It leaves out the frozen core's polarisation at Hf. No quadrupole coupling is given for Hf, as the field gradient there depends too much on the PAW file or on spin–orbit coupling. The calculation is scalar-relativistic, with no spin–orbit coupling, and so has no g shift and no orbital term. It has no vibrations either. Nuclear spins, moments and abundances are from EasySpin's table, after Stone (IAEA INDC(NDS)-0658 and 0650).", "lab_check": "Couplings of a host's own d metal, or of a guest like it, with spin in its d shell are hardly checked, and may be as poor as those of other transition metals. For transition-metal guests' own nuclei, the method missed its check against 28 measured couplings: HSE06's median error in a coupling's size was 39%, with 8 within 30%. DD-PBE0's was 39%, r²SCAN's 51% and PBEsol's 48%. Even the 16 d³ and d⁵ ions of V to Fe, which have little orbital moment, were all too small in size in HSE06, by 30 to 57%. The 5 d⁷ and d⁸ ions of Co, Ni and Cu, whose orbital term is left out, were all too large, by 15 to 216%. For nuclei other than transition-metal guests' own, the method passed its check against 73 measured couplings of 45 centres: HSE06's median error in a coupling's size was 7%, with 65 within 30%. DD-PBE0's was 7%, r²SCAN's 10% and PBEsol's 19%. HSE06's median error in 16 measured quadrupole couplings' sizes was 8%, and 58 of 71 centres had the point group of their source's model. Signs weren't checked, and many of the measured values were read from abstracts or from others' tables. Another 8 measured centres have no finished calculation.", "known_error": "In tests in HSE06 on a few centres, the largest coupling of the atom with the most spin changed by up to 7% in a cell twice as large (5 centres, in SiC, AlN, Si₃N₄ and HfO₂), by up to 3% with a higher cutoff and finer grids (9 centres), and by under 1% when relaxed further (10). In the first two of those tests, weaker couplings changed by up to 11% and 6%. All of those were at the Γ point. For five more centres in smaller cells of InGaZnO₄, In₂O₃ and ZnO, three of them at a mean-value point, the higher cutoff and finer grids changed none by over 4%. In narrower gaps the spin reaches further, and the errors are larger: for Se⁺ in Si, in PBEsol, 512 sites on a mesh changed the nearest Si's coupling by about 20%, and a weaker one by over a factor of two. Each PAW file was tested on a few small radicals or free ions, against all-electron X2C in PySCF in the same functional, with the coupling's operator by our own code. Each isotope below has VASP's error in a for the worst test with s-like spin, and for the worst with pure p or d spin, whose a comes from polarisation alone, where there was such a test. Those errors are percentages of the all-electron HSE06 value, and a positive one lies on the side away from zero. With p or d spin, much of r²SCAN's and PBEsol's difference from HSE06 in a is this error in the core's treatment, so b and the atoms' spins compare the functionals more fairly. The field gradients weren't tested in that way. Quadrupole couplings of B, Zn, Ga, Ge and In may be somewhat off. Searching 61 defects again, with three times the random moves, found a lower state at 7 of their 183 stable charges (4%).", "definitions": "Couplings are for H = S·A·I, with the state's whole spin S, and include the sign of the isotope's magnetic moment. The isotropic part a is the contact term. The axial part b is half of the dipolar principal value of largest size, so an axial tensor has a + 2b along its axis and a − b across it. At g = 2, 28.0 MHz splits a line by 1 mT. Vzz is the electric field gradient's principal value of largest size, and η is |Vxx − Vyy|/|Vzz|. In the methods other than HSE06, b and Vzz are from the principal values whose axes lie nearest to HSE06's. An atom's spin is the net spin, in electrons, of all the space that is nearer to it than to any other atom, so a vacancy's is shared among its neighbours. The parts by angular momentum are those within its PAW sphere, which misses much of a diffuse orbital and can take in some of a neighbour's. Places are in Å from the defect's middle. They and the axes are in the Cartesian frame of the primitive cell below. A small v is a vacancy.", "notes": ["Spin lies in the d shell of Hf. Except in high-spin d⁵ and octahedral d³, the missing orbital term can change its couplings by up to a factor of three, or even their sign."], "structure_in_HSE06": {"in_words": "One H lies between the sites, with 2 Hf at 1.96 to 2.05 Å and 3 O at 2.21 to 2.36 Å. A 4-fold site of O is empty, 1.54 Å from the H.", "atoms_as_element_x_y_z_spin": ["H 0.42 0.56 -0.33 0.01", "Hf 0.14 0.84 1.59 0.15", "Hf -1.45 0.48 -1.16 0.11", "Hf -1.94 -1.60 1.24 0.25", "O -1.06 2.15 0.11 0.04", "Hf 0.65 -2.10 -0.87 0.12", "O 0.05 -0.66 -2.29 0.01", "O 1.97 1.67 -1.71 0.00", "Hf 0.66 2.99 -0.84 0.00", "O 1.38 2.44 1.02 0.00", "O -2.73 -1.03 -0.60 0.03", "O 2.40 -1.04 -0.62 0.00", "O -0.85 -0.64 2.91 0.03", "O -0.43 2.02 -2.50 0.00", "O -0.91 -3.27 0.10 0.04", "O 1.93 -0.19 1.99 0.01", "O 1.42 -2.78 1.00 0.02"]}, "spin_on_all_atoms_by_element": {"HSE06": {"H": 0.01, "Hf": 0.69, "O": 0.29}, "DD-PBE0": {"H": 0.01, "Hf": 0.69, "O": 0.29}, "r²SCAN": {"H": 0.01, "Hf": 0.69, "O": 0.29}, "PBEsol": {"H": 0.01, "Hf": 0.68, "O": 0.31}}, "isotopes": {"¹H": {"I": "1/2", "γ/2π_MHz/T": 42.577, "natural_abundance_percent": 99.9885, "tests_on_radicals": {"with s-like spin": {"all_electron_a_in_HSE06_MHz": 1440, "VASP's_error_percent": {"HSE06": 0, "r²SCAN": 1, "PBEsol": 0}}}}, "¹⁷⁷Hf": {"I": "7/2", "γ/2π_MHz/T": 1.728, "Q_barn": 3.37, "natural_abundance_percent": 18.6, "tests_on_radicals": {"with pure d spin": "none", "with s-like spin": {"all_electron_a_in_HSE06_MHz": 511, "VASP's_error_percent": {"HSE06": 10, "r²SCAN": 10, "PBEsol": 12}}, "VASP's_error_in_b_in_HSE06_percent": -7}}, "¹⁷O": {"I": "5/2", "γ/2π_MHz/T": -5.774, "Q_barn": -0.0256, "natural_abundance_percent": 0.038, "tests_on_radicals": {"with s-like spin": {"all_electron_a_in_HSE06_MHz": -275, "VASP's_error_percent": {"HSE06": 3, "r²SCAN": 15, "PBEsol": 6}}, "with pure p spin": {"all_electron_a_in_HSE06_MHz": -58.8, "VASP's_error_percent": {"HSE06": 5, "r²SCAN": 69, "PBEsol": 19}}, "VASP's_error_in_b_in_HSE06_percent": 2}}}, "about_the_shells": "No symmetry was imposed on the runs. The approximate point group has those of the crystal's operations that keep the nearby atoms within 0.07 Å (0.2 Å in a flexible network, if its bonds match), and the main spins and their couplings within 15%, in HSE06 or on a mesh if one was run. Spins and tensors are averaged over it, since the supercell and its k-point often have less symmetry than the defect. Where they split like nuclei by more than that, the group found is too low. A shell is the nuclei of one element that lie about as far from the defect's middle and whose principal values match within about 5% of the largest, by symmetry or by chance. Its values are their mean, and its place, neighbours and axis are those of one of them. Only the defect's own atoms, those with the most spin and the most strongly coupled are given, and none that lies nearly as close to the defect's image in the next cell. The values are for one frozen structure, whose spin can be gathered on fewer atoms than ESR finds. A real centre that hops or tunnels between like distortions shows their average, and one on another of the host's sites may differ.", "approximate_point_group": "C1", "shells": [{"nucleus": "¹H", "count": 1, "role": "the defect's own", "place_Å": "0.42 0.56 -0.33", "from_the_nearest_atom_with_the_most_spin_Å": 3.56, "neighbours": "3 Hf at 1.96 to 2.49 Å and 1 O at 2.21 Å", "spin_on_each_atom": {"HSE06": 0.015, "DD-PBE0": 0.015, "r²SCAN": 0.012, "PBEsol": 0.014}, "spin_in_its_sphere_in_HSE06": {"s": 0.001}, "isotropic_a_MHz": {"HSE06": 3.37, "DD-PBE0": 3.21, "r²SCAN": 5.04, "PBEsol": 0.9}, "axial_b_MHz": {"HSE06": 2.13, "DD-PBE0": 2.12, "r²SCAN": 2.02, "PBEsol": 1.86}, "principal_values_in_HSE06_MHz": [7.64, 1.48, 1.0], "axis_of_b_in_HSE06": "0.83 0.09 -0.55"}, {"nucleus": "¹⁷⁷Hf", "count": 1, "place_Å": "0.65 -2.10 -0.87", "from_the_nearest_atom_with_the_most_spin_Å": 3.38, "neighbours": "6 O at 2.06 to 2.26 Å", "spin_on_each_atom": {"HSE06": 0.123, "DD-PBE0": 0.121, "r²SCAN": 0.124, "PBEsol": 0.097}, "spin_in_its_sphere_in_HSE06": {"s": 0.003, "p": 0.004, "d": 0.072}, "isotropic_a_MHz": {"HSE06": 84.5, "DD-PBE0": 82.9, "r²SCAN": 85.5, "PBEsol": 61.9}, "axial_b_MHz": {"HSE06": 6.68, "DD-PBE0": 6.66, "r²SCAN": 6.26, "PBEsol": 5.27}, "principal_values_in_HSE06_MHz": [97.8, 80.4, 75.1], "axis_of_b_in_HSE06": "-0.45 0.78 0.43"}, {"nucleus": "¹⁷⁷Hf", "count": 1, "role": "the one with the most spin in HSE06", "place_Å": "-1.94 -1.60 1.24", "neighbours": "6 O at 2.09 to 2.27 Å", "spin_on_each_atom": {"HSE06": 0.246, "DD-PBE0": 0.243, "r²SCAN": 0.231, "PBEsol": 0.216}, "spin_in_its_sphere_in_HSE06": {"s": 0.001, "p": 0.003, "d": 0.176}, "isotropic_a_MHz": {"HSE06": -19.3, "DD-PBE0": -18.3, "r²SCAN": -22.2}, "axial_b_MHz": {"HSE06": -5.61, "DD-PBE0": -5.69, "r²SCAN": -4.62, "PBEsol": -5.17}, "principal_values_in_HSE06_MHz": [-30.5, -17.4, -9.99], "axis_of_b_in_HSE06": "0.24 0.02 0.97"}, {"nucleus": "¹⁷⁷Hf", "count": 1, "place_Å": "-1.45 0.48 -1.16", "from_the_nearest_atom_with_the_most_spin_Å": 3.22, "neighbours": "1 H at 2.05 Å and 6 O at 2.06 to 2.28 Å", "spin_on_each_atom": {"HSE06": 0.107, "DD-PBE0": 0.108, "r²SCAN": 0.106, "PBEsol": 0.105}, "spin_in_its_sphere_in_HSE06": {"s": 0.001, "p": 0.002, "d": 0.072}, "isotropic_a_MHz": {"HSE06": 16.3, "DD-PBE0": 17.1, "r²SCAN": 13.6}, "axial_b_MHz": {"HSE06": 3.68, "DD-PBE0": 3.74, "r²SCAN": 3.36, "PBEsol": 3.43}, "principal_values_in_HSE06_MHz": [23.7, 16.3, 8.96]}, {"nucleus": "¹⁷⁷Hf", "count": 1, "place_Å": "0.14 0.84 1.59", "from_the_nearest_atom_with_the_most_spin_Å": 3.22, "neighbours": "1 H at 1.96 Å and 6 O at 2.10 to 2.31 Å", "spin_on_each_atom": {"HSE06": 0.151, "DD-PBE0": 0.151, "r²SCAN": 0.149, "PBEsol": 0.143}, "spin_in_its_sphere_in_HSE06": {"s": 0.001, "p": 0.003, "d": 0.103}, "isotropic_a_MHz": {"HSE06": 10.9, "DD-PBE0": 11.1, "r²SCAN": 7.23}, "axial_b_MHz": {"HSE06": 5.53, "DD-PBE0": 5.61, "r²SCAN": 5.16, "PBEsol": 5.1}, "principal_values_in_HSE06_MHz": [22.0, 9.28, 1.51], "axis_of_b_in_HSE06": "0.91 0.13 0.39"}, {"nucleus": "¹⁷O", "count": 1, "place_Å": "-1.06 2.15 0.11", "from_the_nearest_atom_with_the_most_spin_Å": 4.02, "neighbours": "4 Hf at 2.06 to 2.31 Å and 1 H at 2.21 Å", "spin_on_each_atom": {"HSE06": 0.041, "DD-PBE0": 0.041, "r²SCAN": 0.04, "PBEsol": 0.036}, "spin_in_its_sphere_in_HSE06": {"s": 0.001, "p": 0.008}, "isotropic_a_MHz": {"HSE06": -7.43, "DD-PBE0": -7.4, "r²SCAN": -9.71, "PBEsol": -4.87}, "core's_part_of_a_in_HSE06_MHz": 1.41, "axial_b_MHz": {"HSE06": -2.83, "DD-PBE0": -2.85, "r²SCAN": -2.94, "PBEsol": -2.48}, "principal_values_in_HSE06_MHz": [-13.1, -4.63, -4.57], "axis_of_b_in_HSE06": "0.37 0.81 -0.45", "quadrupole_coupling_eQVzz/h_MHz": {"HSE06": -0.81, "DD-PBE0": -0.81, "r²SCAN": -0.8, "PBEsol": -0.85}, "η_in_HSE06": 0.79}, {"nucleus": "¹⁷⁷Hf", "count": 1, "place_Å": "0.66 2.99 -0.84", "from_the_nearest_atom_with_the_most_spin_Å": 5.67, "neighbours": "7 O at 2.05 to 2.33 Å and 1 H at 2.49 Å", "spin_on_each_atom": {"HSE06": 0.001, "DD-PBE0": 0.001, "r²SCAN": 0.001, "PBEsol": 0.003}, "isotropic_a_MHz": {"HSE06": 11.6, "DD-PBE0": 11.7, "r²SCAN": 11.5, "PBEsol": 11.9}, "axial_b_MHz": {"HSE06": 0.21, "DD-PBE0": 0.22, "r²SCAN": 0.19, "PBEsol": 0.18}, "principal_values_in_HSE06_MHz": [12.0, 11.6, 11.2]}, {"nucleus": "¹⁷O", "count": 1, "place_Å": "-0.91 -3.27 0.10", "from_the_nearest_atom_with_the_most_spin_Å": 2.27, "neighbours": "4 Hf at 2.11 to 2.27 Å", "spin_on_each_atom": {"HSE06": 0.04, "DD-PBE0": 0.04, "r²SCAN": 0.039, "PBEsol": 0.035}, "spin_in_its_sphere_in_HSE06": {"s": 0.001, "p": 0.008}, "isotropic_a_MHz": {"HSE06": -6.03, "DD-PBE0": -5.92, "r²SCAN": -9.27, "PBEsol": -3.3}, "core's_part_of_a_in_HSE06_MHz": 1.43, "axial_b_MHz": {"HSE06": -2.9, "DD-PBE0": -2.89, "r²SCAN": -3.02, "PBEsol": -2.66}, "principal_values_in_HSE06_MHz": [-11.8, -3.34, -2.93], "axis_of_b_in_HSE06": "0.16 0.98 0.15", "quadrupole_coupling_eQVzz/h_MHz": {"HSE06": -0.46, "DD-PBE0": -0.47, "r²SCAN": -0.49, "PBEsol": -0.48}, "η_in_HSE06": 0.98}], "agreement_between_methods": {"about": "Each is against HSE06. The overlap is 1 − Σ|s − s′|/Σ(|s| + |s′|) over all atoms, and is 1 where their spins are the same. The counts and the mean are over the shells above that have a principal value of 5 MHz or more in HSE06, and the mean is of the changes' sizes, in the principal value whose axis lies nearest to that of HSE06's largest. DD-PBE0 has nearly HSE06's share of exact exchange in this host, so their agreement is little test.", "DD-PBE0": {"overlap_of_the_atoms'_spins": 0.99, "shells_with_the_same_sign_of_a": "8 of 8", "same_strongest_shell": true, "mean_change_in_the_largest_principal_value_percent": 2}, "r²SCAN": {"overlap_of_the_atoms'_spins": 0.97, "shells_with_the_same_sign_of_a": "8 of 8", "same_strongest_shell": true, "mean_change_in_the_largest_principal_value_percent": 13}, "PBEsol": {"overlap_of_the_atoms'_spins": 0.91, "shells_with_the_same_sign_of_a": "8 of 8", "same_strongest_shell": true, "mean_change_in_the_largest_principal_value_percent": 21}}, "host_crystal": {"space_group": "P2_1/c", "primitive_cell_Å": ["5.1136 0.0000 -0.0068", "0.0000 5.1816 0.0000", "-0.8647 0.0000 5.2237"], "supercell_matrix": [[-1, 2, -1], [1, 2, 1], [2, -1, -1]], "nearest_image_Å": 12.4}, "run_times": ["a rough start in PBEsol or PBEsol+U, an HSE06 relaxation, and the couplings in HSE06 and then in the three other methods, in VASP (144 atoms): 7,583 s on 16 vCPUs (AMD EPYC)."]}